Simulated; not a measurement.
{"formula": "Nb3AsP6O24", "space_group": "R3", "property": "band gap under pressure", "method": {"name": "r²SCAN, from cells of slightly less and more volume with the shape and atoms relaxed, at 0 K", "program": "dft", "known_error": "In our tests of r²SCAN on nine mostly stiff crystals without moments, the gap's dE/d ln V was on average 1.0 eV from the measured one and its dE/dP 7 meV per GPa, though a soft crystal's error per GPa can be many times that."}, "notes": ["The remaining notes are on the crystal's structure and ground state.", "The gap in r²SCAN is typically 20 to 30% too narrow, by our tests."], "caution": "Some of these results are doubtful; see the notes after them.", "values": {"gap_slope_with_pressure_meV_per_GPa": null, "gap_slope_with_log_volume_eV": null, "least_direct_gap_slope_with_log_volume_eV": null, "hydrostatic_bulk_modulus_GPa": 52.2}, "structure": {"cell": {"a": 8.66, "c": 22.363}, "sites": [["Nb", "3a", 0, 0, 0], ["Nb", "3a", 0, 0, 0.2161], ["Nb", "3a", 0, 0, 0.4956], ["As", "3a", 0, 0, 0.7098], ["P", "9b", 0.0089, 0.7293, 0.1059], ["P", "9b", 0.0543, 0.3866, 0.2735], ["O", "9b", 0.0207, 0.1952, 0.5493], ["O", "9b", 0.02, 0.8307, 0.1639], ["O", "9b", 0.069, 0.8625, 0.053], ["O", "9b", 0.0799, 0.8396, 0.7645], ["O", "9b", 0.1456, 0.4718, 0.9299], ["O", "9b", 0.1565, 0.6788, 0.113], ["O", "9b", 0.1797, 0.4495, 0.6199], ["O", "9b", 0.1858, 0.4516, 0.3247]], "relaxed_in": "r²SCAN", "starting_structure": "a guess, made by putting other elements into another crystal's structure, and relaxing or resizing it with learned potentials"}, "ground_state": {"method": "r²SCAN", "program": "dft", "energy_above_hull_meV_per_atom": 0, "band_gap_eV": 2.33, "magnetic_order": "none"}, "notes_on_the_results": {"notes": ["With 2% less and more volume (steps of 0.02 in ln V), and the shape and atoms relaxed, the pressure changes by +1.05 and −1.03 GPa, which is a bulk modulus of 52.2 GPa. Each 1% of volume changes a by 0.26% and c by 0.48%.", "The r²SCAN gap changes by −31 meV when squeezed and by +47 meV when stretched. Those make no single slope. The squeezed side alone gives a dE/d ln V of 1.55 eV and the stretched side 2.36, and neither counts as a result.", "The least direct gap changes by −37 meV when squeezed and by +54 meV when stretched. Those make no single slope. The squeezed side alone gives a dE/d ln V of 1.87 eV and the stretched side 2.72, and neither counts as a result."]}, "run_times": {"this_property": ["r²SCAN relaxation in a fixed cell, 7 runs (34 atoms, 98 k-points): from 31 s (4 steps) to 70 s (8 steps) on 16 vCPUs (AMD EPYC), summing to 5.7 min.", "r²SCAN single point with band energies, 3 runs (34 atoms, 25 k-points, bands at 30 k-points): 14 to 21 s each on 16 vCPUs (AMD EPYC), summing to 53 s.", "Together these used 1.8 vCPU-hours."]}}